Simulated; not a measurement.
{"material": "amorphous SiO₂/largely crystalline HfO₂ with an oxide layer of 50% Nb and 50% Zr, at 10.9×10¹⁴ cations/cm²", "family": "thinner and thicker dipole layers between amorphous silica and largely crystalline hafnia", "design": {"dopant": "Zr", "codopant": "Nb", "share": 50, "cations": 12}, "added_cations_1e14_per_cm2": {"Nb": 5.44, "Zr": 5.44}, "method": "Learned potentials made this structure. NEP89 quenched the two films, and PET-MAD relaxed them, and then, with every mass set to 25 u, melted the middle of the stack at 5000 K, held it at 3200 K for 4.5 ps, cooled it to 1400 K in 9 ps and then to 100 K, and relaxed it. r²SCAN at 500 eV (PAW, Γ point, dipole correction) then relaxed it for up to 12 steps, towards 0.12 eV/Å. Atoms tagged 0 stayed where the potentials put them, and those tagged 2 moved as one body. The undoped stacks' and crystalline oxides' values were calculated beforehand in the DFT code, with the same PAW files. A threshold shift is the vacuum step of a blank, which is the same stack with a layer of HfO₂, less this stack's. The blank's layer has as many cations as this one. What HSE06 adds to the blank is taken from a blank with eight. No cell was tested for whether bonds still join the silica to the hafnia.", "check_against_measurements": "At this dose the method failed its check. With La, Al and Y, mean shifts from the blank were 0.37 V off, where predicting no shift gives 0.29, though the three came out in the measured order. From the stack with no layer, which wasn't the check's zero, they were 0.20 V off. The measured values were interpolated or scaled from other doses, and the other elements and quantities are unchecked at this one. No measured shift was compared for Nb. No measured shift was compared for Zr.", "limits": "There is no silicon channel, gate metal or fixed charge, and the layer was put at the interface by hand. The potentials have no explicit long-range electrostatics. PET-MAD's energies favour large dipoles more than r²SCAN's do, so it probably exaggerates differences between layers. The slab's free faces can set its gap. The melt's height is fixed by an assumed volume for each oxide, which the added thickness mostly repeats.", "note": "This is one small glass. Its step scatters from glass to glass by 0.6 to 1.2 V, depending on the layer, so only the mean of many is a prediction. A state's shares are as the DFT code divides it among the atoms, and another division would give other shares.", "zero_of_the_shifts": "The blank only adds HfO₂ to HfO₂, which should shift nothing, yet its vacuum step lies 0.41 ± 0.05 V from that of the stack with no layer, for an unknown cause. So the zero of these shifts is unsure by about that much, and those from the blank were mostly more negative than the measured ones. This layer's mean shift is negative from the blank and positive from the stack with no layer, so the calculation doesn't show which way it moves a threshold.", "threshold_shift_of_all_cells_V": {"mean": -0.252, "standard_error": 0.07, "cells": 127, "mean_from_the_stack_with_no_layer": 0.148}, "r2SCAN": {"vacuum_step_hafnia_less_silica_eV": -1.442, "slab_gap_eV": 3.263, "highest_filled_state_shares": {"O": 0.95, "Si": 0.0, "Hf": 0.02, "Nb": 0.01, "Zr": 0.02}, "lowest_empty_state_shares": {"O": 0.3, "Si": 0.0, "Hf": 0.04, "Nb": 0.62, "Zr": 0.05}, "threshold_shift_V": 0.044, "largest_force_left_eV_per_angstrom": 0.161, "dopants": {"Nb": {"effective_coordination_number": 4.39, "oxygen_bond_angstrom": 1.9, "share_of_its_oxygens_on_Si": 0.21, "share_of_its_oxygens_on_Hf": 0.54}, "Zr": {"effective_coordination_number": 5.76, "oxygen_bond_angstrom": 2.109, "share_of_its_oxygens_on_Si": 0.19, "share_of_its_oxygens_on_Hf": 0.52}}, "Si_O_Si_bridges": 42, "oxygens_on_one_Si": 12, "O_O_bonds": 0}, "structure_from_the_learned_potentials": {"cell_angstrom": [10.5, 10.5, 31.0], "elements": "O Si O O O Si Si Si Si O O Si O O Si O O Si O O O Si O O O O O Si Si Si O O O O O Si O Si O Si O O O Si Si O O O Si Si O O Si O Si O O O O O O Si O O Si O O O O O O Si Hf O O Hf O Hf O Hf O O Hf O Hf O O O O O Hf Hf Hf O O Hf O O O Hf O Hf O Hf O O O O Hf Hf Hf Hf O Hf O O O Hf O O O O O Hf O Hf O O O O Hf O O O O Hf O O O O O Hf O O Nb O O O Zr O O Nb O O O O O O O Zr O Nb Zr Nb O O O O O Zr Nb O Nb O O O Zr O Zr O O O O", "tags": "000101101000011110101101111000110100010111000001100111101000011001010111222211211122221111112221221122221111221112222112212122111112211121222211111111111111111111111111111111111111111", "positions_angstrom": [[9.705, 2.914, 5.271], [5.353, 4.503, 6.682], [2.316, 9.972, 5.795], [5.886, 3.951, 10.679], [0.91, 6.389, 7.611], [8.956, 6.819, 12.163], [7.128, 7.737, 14.466], [0.956, 6.766, 6.012], [1.356, 6.811, 11.74], [6.154, 0.969, 7.877], [7.594, 1.298, 5.709], [10.492, 2.656, 8.421], [0.578, 3.699, 7.325], [7.605, 9.061, 9.776], [3.549, 0.258, 10.665], [1.645, 7.165, 10.142], [2.103, 10.195, 10.225], [9.18, 1.547, 6.047], [4.869, 9.94, 10.094], [6.654, 5.392, 6.302], [7.596, 3.795, 14.43], [1.186, 3.852, 14.729], [1.204, 1.643, 8.799], [10.226, 4.176, 14.218], [8.672, 10.326, 12.136], [3.905, 0.344, 17.041], [8.673, 5.264, 12.498], [7.882, 5.614, 7.308], [3.874, 9.891, 6.332], [2.011, 6.292, 8.797], [10.46, 7.38, 12.352], [6.316, 6.452, 9.816], [5.508, 2.968, 6.164], [1.029, 5.188, 11.665], [10.183, 0.298, 5.698], [0.75, 9.684, 6.261], [4.953, 0.424, 5.629], [7.611, 7.44, 9.536], [9.308, 1.839, 7.646], [1.33, 4.083, 10.523], [9.953, 10.399, 9.889], [2.471, 3.141, 11.216], [0.666, 5.363, 5.189], [6.073, 1.426, 6.311], [3.725, 6.947, 6.494], [9.153, 5.271, 6.463], [5.13, 4.514, 8.303], [2.184, 4.778, 9.314], [8.842, 3.952, 13.404], [10.303, 4.247, 6.004], [4.221, 5.457, 6.037], [10.447, 3.471, 9.862], [0.904, 0.091, 9.218], [2.074, 10.42, 14.59], [6.286, 4.855, 9.404], [3.804, 10.355, 7.896], [7.65, 1.206, 10.531], [2.442, 7.147, 5.558], [4.506, 8.368, 6.257], [0.769, 9.697, 7.894], [0.193, 8.203, 5.795], [7.996, 1.344, 12.177], [2.483, 9.174, 18.455], [7.91, 7.113, 7.958], [4.909, 0.551, 8.846], [2.49, 7.296, 12.77], [7.689, 4.542, 8.529], [4.085, 1.626, 9.802], [3.37, 6.848, 8.091], [1.91, 2.603, 14.01], [8.742, 6.936, 10.556], [8.469, 10.257, 10.494], [0.88, 6.495, 25.373], [0.871, 2.493, 23.805], [0.879, 5.018, 23.989], [4.377, 1.241, 25.385], [9.748, 1.032, 21.604], [4.587, 1.957, 18.024], [2.629, 5.344, 25.805], [0.884, 2.325, 21.599], [7.677, 9.141, 20.304], [9.562, 8.396, 22.136], [6.127, 3.904, 24.279], [6.129, 0.093, 25.811], [0.876, 1.238, 25.384], [7.875, 10.272, 23.99], [6.024, 1.095, 21.809], [6.288, 3.605, 22.066], [2.645, 8.967, 22.047], [5.981, 5.862, 18.594], [3.012, 4.355, 16.723], [4.267, 2.446, 21.654], [7.878, 6.494, 25.375], [4.374, 7.742, 23.797], [0.877, 10.273, 23.983], [9.735, 4.905, 19.586], [2.626, 2.535, 25.759], [7.873, 2.494, 23.799], [4.536, 9.271, 20.31], [7.84, 2.109, 18.279], [6.13, 7.784, 25.753], [7.877, 1.243, 25.383], [4.378, 10.269, 23.996], [2.627, 3.903, 24.283], [9.667, 3.584, 22.167], [2.585, 1.196, 21.811], [5.359, 8.362, 17.551], [4.574, 3.169, 16.267], [6.127, 9.156, 24.28], [9.626, 9.159, 24.269], [4.356, 7.658, 21.677], [2.54, 5.141, 20.43], [9.182, 8.7, 18.276], [4.378, 6.489, 25.38], [2.621, 7.787, 25.75], [9.62, 2.539, 25.761], [7.873, 7.744, 23.79], [0.964, 7.71, 21.701], [8.129, 3.589, 20.051], [9.628, 5.349, 25.803], [4.377, 5.018, 23.99], [7.954, 7.702, 13.065], [9.628, 7.79, 25.74], [6.37, 4.752, 20.276], [4.374, 2.49, 23.8], [2.626, 9.155, 24.275], [0.906, 3.712, 19.992], [6.097, 8.895, 22.184], [1.097, 1.161, 19.677], [0.617, 8.143, 16.268], [7.713, 7.608, 21.668], [9.629, 0.095, 25.801], [6.128, 5.343, 25.803], [9.813, 5.929, 17.888], [8.254, 6.049, 20.493], [8.073, 2.335, 21.729], [2.623, 0.092, 25.804], [5.963, 6.386, 21.539], [7.877, 5.022, 23.988], [0.88, 7.744, 23.786], [6.124, 2.535, 25.754], [9.626, 3.906, 24.284], [7.8, 1.106, 20.08], [4.557, 2.89, 13.325], [4.532, 6.804, 18.056], [3.809, 6.871, 19.881], [2.715, 2.741, 18.132], [8.169, 7.177, 15.65], [9.528, 10.186, 19.848], [4.094, 5.342, 12.38], [9.491, 0.833, 18.234], [4.249, 3.74, 11.716], [2.532, 3.699, 22.106], [6.794, 9.219, 15.028], [4.355, 4.108, 20.423], [2.303, 5.075, 14.825], [1.134, 3.53, 16.346], [4.221, 5.984, 16.331], [6.804, 1.45, 13.218], [3.734, 6.778, 14.295], [9.573, 3.269, 18.039], [9.537, 7.514, 16.968], [2.601, 10.184, 20.205], [6.103, 10.347, 20.403], [6.823, 1.555, 16.466], [1.105, 0.819, 16.841], [4.252, 1.248, 19.943], [2.668, 6.426, 22.006], [3.498, 8.377, 15.45], [2.194, 9.487, 16.522], [0.742, 2.138, 17.978], [6.122, 3.13, 18.72], [3.169, 1.139, 13.936], [4.8, 0.745, 14.794], [0.62, 6.197, 20.443], [8.986, 2.608, 12.486], [5.705, 10.062, 16.435], [5.724, 6.965, 14.201], [6.114, 2.507, 14.76], [0.74, 9.21, 20.376], [3.523, 0.479, 12.229], [6.17, 0.323, 18.457], [2.772, 5.442, 18.343]]}, "structure_after_r2SCAN": {"cell_angstrom": [10.5, 10.5, 31.0], "elements": "O Si O O O Si Si Si Si O O Si O O Si O O Si O O O Si O O O O O Si Si Si O O O O O Si O Si O Si O O O Si Si O O O Si Si O O Si O Si O O O O O O Si O O Si O O O O O O Si Hf O O Hf O Hf O Hf O O Hf O Hf O O O O O Hf Hf Hf O O Hf O O O Hf O Hf O Hf O O O O Hf Hf Hf Hf O Hf O O O Hf O O O O O Hf O Hf O O O O Hf O O O O Hf O O O O O Hf O O Nb O O O Zr O O Nb O O O O O O O Zr O Nb Zr Nb O O O O O Zr Nb O Nb O O O Zr O Zr O O O O", "tags": "000101101000011110101101111000110100010111000001100111101000011001010111222211211122221111112221221122221111221112222112212122111112211121222211111111111111111111111111111111111111111", "positions_angstrom": [[9.705, 2.914, 5.271], [5.353, 4.503, 6.682], [2.316, 9.972, 5.795], [5.864, 3.878, 10.674], [0.91, 6.389, 7.611], [8.909, 6.622, 12.135], [7.054, 7.39, 14.376], [0.956, 6.766, 6.012], [1.306, 6.7, 11.764], [6.154, 0.969, 7.877], [7.594, 1.298, 5.709], [10.492, 2.656, 8.421], [0.578, 3.699, 7.325], [7.676, 8.928, 9.834], [3.578, 0.059, 10.642], [1.626, 7.114, 10.181], [2.103, 10.126, 10.168], [9.18, 1.547, 6.047], [4.907, 9.836, 9.998], [6.654, 5.392, 6.302], [7.375, 3.543, 14.374], [1.019, 3.418, 14.643], [1.204, 1.643, 8.799], [10.052, 3.847, 14.24], [8.775, 10.17, 12.144], [3.641, -0.103, 16.965], [8.613, 5.085, 12.533], [7.882, 5.614, 7.308], [3.874, 9.891, 6.332], [2.011, 6.292, 8.797], [10.393, 7.23, 12.38], [6.309, 6.399, 9.835], [5.508, 2.968, 6.164], [1.006, 5.086, 11.669], [10.183, 0.298, 5.698], [0.75, 9.684, 6.261], [4.953, 0.424, 5.629], [7.636, 7.334, 9.553], [9.308, 1.839, 7.646], [1.325, 4.03, 10.497], [9.943, 10.427, 9.867], [2.422, 3.032, 11.169], [0.666, 5.363, 5.189], [6.073, 1.426, 6.311], [3.725, 6.947, 6.494], [9.153, 5.271, 6.463], [5.13, 4.514, 8.303], [2.179, 4.766, 9.311], [8.663, 3.739, 13.411], [10.303, 4.247, 6.004], [4.221, 5.457, 6.037], [10.42, 3.459, 9.851], [0.899, 0.092, 9.207], [1.949, 9.982, 14.482], [6.282, 4.805, 9.418], [3.804, 10.355, 7.896], [7.54, 0.984, 10.614], [2.442, 7.147, 5.558], [4.506, 8.368, 6.257], [0.769, 9.697, 7.894], [0.193, 8.203, 5.795], [7.939, 1.096, 12.24], [2.388, 8.524, 18.313], [7.91, 7.113, 7.958], [4.909, 0.551, 8.846], [2.448, 7.108, 12.824], [7.689, 4.542, 8.529], [4.108, 1.536, 9.914], [3.37, 6.848, 8.091], [1.734, 2.19, 13.871], [8.763, 6.711, 10.518], [8.503, 10.141, 10.519], [0.651, 5.792, 25.283], [0.643, 1.789, 23.715], [0.651, 4.315, 23.899], [4.149, 0.538, 25.295], [9.538, 0.381, 21.486], [4.383, 1.457, 17.946], [2.4, 4.641, 25.715], [0.672, 1.674, 21.497], [7.46, 8.51, 20.169], [9.338, 7.757, 22.033], [5.898, 3.201, 24.189], [5.901, -0.611, 25.721], [0.647, 0.534, 25.294], [7.647, 9.568, 23.9], [5.781, 0.432, 21.668], [6.076, 2.943, 21.957], [2.419, 8.315, 21.96], [5.605, 5.232, 18.538], [2.803, 3.885, 16.644], [4.043, 1.784, 21.547], [7.649, 5.79, 25.285], [4.146, 7.038, 23.707], [0.649, 9.57, 23.893], [9.524, 4.34, 19.442], [2.398, 1.831, 25.669], [7.644, 1.791, 23.709], [4.324, 8.636, 20.235], [7.681, 1.577, 18.189], [5.901, 7.08, 25.663], [7.648, 0.539, 25.293], [4.15, 9.566, 23.906], [2.399, 3.199, 24.193], [9.45, 2.906, 22.096], [2.37, 0.524, 21.728], [5.254, 7.783, 17.589], [4.406, 2.758, 16.244], [5.899, 8.452, 24.191], [9.398, 8.455, 24.179], [4.142, 7.023, 21.617], [2.313, 4.508, 20.364], [9.081, 8.204, 18.078], [4.15, 5.785, 25.29], [2.393, 7.083, 25.66], [9.391, 1.835, 25.671], [7.645, 7.04, 23.7], [0.744, 7.07, 21.609], [7.974, 2.977, 19.966], [9.4, 4.646, 25.713], [4.148, 4.314, 23.9], [7.822, 7.502, 12.945], [9.399, 7.086, 25.65], [6.162, 4.117, 20.185], [4.146, 1.787, 23.71], [2.398, 8.452, 24.185], [0.657, 3.076, 19.878], [5.892, 8.235, 22.1], [0.934, 0.547, 19.579], [0.587, 7.564, 16.121], [7.485, 6.984, 21.554], [9.4, -0.609, 25.711], [5.899, 4.639, 25.713], [9.65, 5.415, 17.762], [8.008, 5.446, 20.332], [7.857, 1.69, 21.622], [2.394, -0.611, 25.714], [5.738, 5.752, 21.438], [7.648, 4.318, 23.898], [0.651, 7.04, 23.696], [5.896, 1.832, 25.664], [9.397, 3.203, 24.194], [7.578, 0.48, 19.964], [4.494, 2.498, 13.203], [4.241, 6.322, 18.057], [3.509, 6.277, 19.862], [2.509, 2.237, 18.061], [8.139, 6.743, 15.458], [9.327, 9.586, 19.74], [4.027, 5.05, 12.494], [9.326, 0.332, 18.195], [4.225, 3.5, 11.688], [2.288, 3.029, 22.012], [6.688, 8.824, 15.016], [4.116, 3.474, 20.353], [2.125, 4.632, 14.768], [0.976, 2.987, 16.239], [3.912, 5.618, 16.269], [6.791, 1.038, 13.325], [3.69, 6.4, 14.262], [9.394, 2.754, 17.892], [9.47, 6.987, 16.811], [2.394, 9.543, 20.108], [5.886, 9.73, 20.219], [6.686, 1.19, 16.435], [0.918, 0.279, 16.78], [4.006, 0.633, 19.823], [2.43, 5.764, 21.954], [3.658, 8.151, 15.436], [2.037, 9.025, 16.419], [0.561, 1.621, 17.912], [5.935, 2.532, 18.735], [3.028, 0.736, 13.867], [4.624, 0.399, 14.762], [0.386, 5.558, 20.372], [8.826, 2.435, 12.456], [5.328, 9.386, 16.323], [5.667, 6.564, 14.175], [5.998, 2.123, 14.779], [0.54, 8.561, 20.248], [3.54, 0.046, 12.213], [5.903, -0.251, 18.316], [2.503, 4.912, 18.278]]}, "run_times": ["melt and quench of 2 cells with the learned potential PET-MAD, 64 runs (183 atoms): 2,606 to 5,944 s each on 4 vCPUs (AMD EPYC, Intel Xeon).", "r²SCAN relaxation, 127 runs (183 atoms): 111 to 763 s each on 16 vCPUs (AMD EPYC, Intel Xeon).", "HSE06 single point, 4 runs (183 atoms): 611 to 882 s each on 16 vCPUs (AMD EPYC, Intel Xeon)."]}